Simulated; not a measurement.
{"formula": "OsSbSe", "space_group": "P2_1/c", "property": "point defect", "of": {"defect": "F on Se's site"}, "method": {"name": "HSE06 supercell at one k-point, with the atoms held where r²SCAN left them after a search in PBEsol, and corrected for its size", "program": "VASP 6.6.1, with our DFT code for the band gap and the permittivities, and pydefect 0.10.1 for the correction"}, "notes": ["Charges from +1 to −3 were calculated, in a supercell of 48 atoms whose images lie 9.5 Å apart. There, at one mean-value k-point, away from Γ, VASP relaxed 21 defect structures with PBEsol, and then, with r²SCAN, the best at each charge that the defect held. A relaxation stops, often at its first step in the second functional, once it is predicted to gain under 4 meV more in the first or 8 meV in the second, and that gain is counted. One that runs out of steps may have up to 50 meV left. The size correction (after Kumagai and Oba) uses a static permittivity of 24 to 26 by axis.", "Only the nearest neighbours are listed, so longer bonds may be left out.", "The remaining notes are on the crystal's structure and ground state.", "The gap in r²SCAN is typically 20 to 30% too narrow, by our tests.", "With spin–orbit coupling a gap in r²SCAN is usually too narrow, so it needn't be nearer the real one than the gap without."], "caution": "Some of these results are doubtful; see the notes after them.", "values": {"host_band_gap_eV": 1.79, "stable_charges": null, "transition_levels": [{"charges": "+1/-1", "above_valence_band_eV": 0.77, "below_conduction_band_eV": 1.02}, {"charges": "-1/-2", "above_valence_band_eV": null, "below_conduction_band_eV": null}, {"charges": "-2/-3", "above_valence_band_eV": null, "below_conduction_band_eV": null}]}, "structure": {"cell": {"a": 6.414, "b": 6.338, "c": 6.454, "beta": 112.8}, "sites": [["Os", "4e", 0.2131, 0.0053, 0.2001], ["Sb", "4e", 0.3553, 0.635, 0.121], ["Se", "4e", 0.1502, 0.1331, 0.8175]], "relaxed_in": "r²SCAN", "starting_structure": "a calculated one from the Materials Project"}, "ground_state": {"method": "r²SCAN", "program": "our DFT code", "energy_above_hull_meV_per_atom": 0, "magnetic_order": "none"}, "notes_on_the_results": {"notes": ["VASP then ran HSE06 on five of the defect's structures and on the perfect cell, with the atoms held. Those are the states that were stable in r²SCAN or might become so, and the hybrid hasn't tested any other charge. The valence-band top is the perfect cell's highest level, moved by r²SCAN's step from its k-point to the true top, and the gap of 1.8 eV is HSE06's by our DFT code. These values leave out spin–orbit coupling, which narrows the ground state's gap by 0.12 eV.", "A carrier is widely spread in the hybrid. In so small a cell its exchange with itself and the size correction then make its level too deep, so that isn't settled.", "As the Fermi level rises through the gap, the defect's charge seems to go from +1 to −1, then −2, then −3. (+1/−1) lies 0.77 eV above the valence-band top and 1.02 eV below the conduction-band bottom. It takes more than one electron at once, but there the charge 0 lies 0.00 eV higher, so near that a negative U isn't shown. (−1/−2) isn't settled, and came out 1.51 eV above the valence-band top and 0.28 eV below the conduction-band bottom. (−2/−3) isn't settled, and came out 1.66 eV above the valence-band top and 0.13 eV below the conduction-band bottom.", "Counting from the valence-band top, the study from r²SCAN's energies, in the same gap, has (+1/0) at 0.83 eV; (0/−1) at 0.89 eV; (−1/−3) at 1.55 eV.", "At a charge of +1, it has 2 Os at 2.20 to 2.27 Å, where Se had 3 Os at 2.45 to 2.50 Å and 1 Sb at 2.74 Å (of which 1 Os is now 2.81 Å away and 1 Sb is now 3.01 Å away), and lies 0.3 Å off the site. At a charge of −1, it has 1 Sb at 2.17 Å and 1 Os at 2.47 Å, where Se had 3 Os at 2.45 to 2.50 Å and 1 Sb at 2.74 Å (of which 2 Os are now 3.01 to 3.14 Å away), and lies 0.6 Å off the site. At a charge of −2, with one unpaired electron and 54% of the atoms' spin on five Os, it has 1 Sb at 2.10 Å and 1 Os at 2.59 Å, where Se had 3 Os at 2.45 to 2.50 Å and 1 Sb at 2.74 Å (of which 2 Os are now 2.96 to 3.15 Å away), and lies 0.6 Å off the site. At a charge of −3, it has 2 Os at 2.26 to 2.52 Å, where Se had 3 Os at 2.45 to 2.50 Å and 1 Sb at 2.74 Å (of which 1 Os is now 2.77 Å away and 1 Sb is now 2.96 Å away), and lies 0.6 Å off the site.", "At a charge of −2 a carrier has a wide orbital, which in so small a cell gains up to 0.14 eV too much by exchange with itself, so it may be bound that much less.", "That near the conduction-band bottom, and at so high a charge, (−1/−2) and (−2/−3) may not lie in the gap at all, given the error of the correction for the cell's size."], "on_the_method": {"known_error": "Twenty donors' levels were 0.13 eV from measured ones on average, but the eight deeper than 0.1 eV were 0.3 off and the worst 1.2."}}, "run_times": {"this_property": ["Our DFT code, r²SCAN single point (12 atoms, 40 k-points): 10 s on 4 vCPUs (Intel Xeon).", "Our DFT code, HSE06 single point with band energies (12 atoms, 72 k-points, bands at 7 k-points): 4.8 min on 16 vCPUs (Intel Xeon).", "Our DFT code, r²SCAN single point with band energies (12 atoms, 80 k-points, bands at 4 k-points): 17 s on 4 vCPUs (Intel Xeon).", "Our DFT code, r²SCAN DFPT Γ-point phonons, permittivity and Born charges with their ground state (12 atoms, 96 k-points, further k-points of its own for the field's response): 1.8 min on 16 vCPUs (Intel Xeon).", "pydefect, finite-size charge corrections, 26 runs: 2 to 3 s each on 4 vCPUs (AMD EPYC), summing to 61 s.", "Its runs, timed or not, include those on the perfect crystal, and the semilocal search for the defect's structures."]}}